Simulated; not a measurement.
{"formula": "Na2FeSnO4", "space_group": "P2/m", "property": "altermagnetism and spin splitting", "method": {"name": "r²SCAN+U (U = 2.5 eV on Fe)", "program": "dft", "known_error": "Its classing of a given order agreed with a second analysis for all 137 antiferromagnets in our tests, so it is as sure as the calculated order and structure."}, "notes": ["The values leave out spin–orbit coupling.", "The remaining notes are on the crystal's structure and ground state.", "In our tests on oxides, the gap in r²SCAN with a U missed measured ones by 0.5 eV on average, and was about as often too wide as too narrow.", "r²SCAN+U can choose the wrong magnetic order, or give one to a crystal that really has none."], "caution": "The crystal's structure or ground state is in some doubt; see the notes after the results.", "structure": {"cell": {"a": 5.521, "b": 3.152, "c": 5.683, "beta": 109.61}, "sites": [["Na", "1a", 0, 0, 0], ["Na", "1e", 0.5, 0.5, 0], ["Fe", "1f", 0, 0.5, 0.5], ["Sn", "1g", 0.5, 0, 0.5], ["O", "2m", 0.2479, 0, 0.6967], ["O", "2n", 0.2773, 0.5, 0.2834]], "relaxed_in": "r²SCAN+U (U = 2.5 eV on Fe)", "starting_structure": "a calculated one from the Alexandria database"}, "values": {"is_altermagnet": false, "largest_spin_moment_within_a_sphere_μB": 3.49}, "ground_state": {"method": "r²SCAN+U", "program": "dft", "energy_above_hull_meV_per_atom": 9, "magnetic_order": "antiferromagnetic"}, "notes_on_the_results": {"notes": ["In the calculated order, spins are parallel out to 3.15 Å, and opposed in all of the Fe–Fe pairs at 5.52 Å and in none at 5.68 Å. The real crystal's pattern can be another.", "It isn't an altermagnet, since a translation takes one spin's atoms to the other's, which makes the two spins' bands the same at every k-point. None of the orders that were searched is one.", "The remaining notes are on the crystal's structure and ground state.", "The lowest calculated mixture of competing phases rests on the fitted energy of Fe, with which that metal's compounds are usually off by 0.1 eV for each of its atoms, and seldom by over 0.3. Alloys and other metal-rich compounds of Fe are left out in r²SCAN+U, and one of them might lower the mixture."]}}